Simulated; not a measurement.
{"formula": "Mg3N2", "space_group": "Ia-3", "property": "point defect", "of": {"defect": "Si on N's site", "site": ["N", "8a", 0, 0, 0]}, "method": {"name": "DD-RSH-CAM supercell at one k-point, with the atoms held where r²SCAN left them after a search in PBEsol, and corrected for its size", "program": "VASP 6.6.1, with our DFT code for the band gap and the permittivities, and pydefect 0.10.1 for the correction", "known_error": "Four deep acceptors' levels were 0.4 to 1.2 eV deeper than measured."}, "notes": ["The remaining notes are on the crystal's structure and ground state.", "The gap in r²SCAN is typically 20 to 30% too narrow, by our tests."], "caution": "Some of these results are doubtful; see the notes after them.", "values": {"host_band_gap_eV": 3.34, "stable_charges": [3, 0, -1], "further_charges_may_be_stable": true, "transition_levels": [{"charges": "+3/0", "above_valence_band_eV": 2.16, "below_conduction_band_eV": 1.19}, {"charges": "0/-1", "above_valence_band_eV": 2.5, "below_conduction_band_eV": 0.85}]}, "structure": {"cell": {"a": 9.932}, "sites": [["Mg", "48e", 0.0978, 0.139, 0.6323], ["N", "8a", 0, 0, 0], ["N", "24d", 0.2808, 0, 0.25]], "relaxed_in": "r²SCAN", "starting_structure": "a calculated one from the Materials Project"}, "ground_state": {"method": "r²SCAN", "program": "our DFT code", "energy_above_hull_meV_per_atom": 0, "magnetic_order": "none"}, "notes_on_the_results": {"notes": ["Charges from +3 to −1 were calculated, in a supercell of 80 atoms whose images lie 9.9 Å apart. There, at one mean-value k-point, away from Γ, VASP relaxed 17 defect structures with PBEsol, and then, with r²SCAN, the best at each charge that the defect held. A relaxation stops, often at its first step in the second functional, once it is predicted to gain under 4 meV more in the first or 8 meV in the second, and that gain is counted. One that runs out of steps may have up to 50 meV left. The size correction (after Kumagai and Oba) uses a static permittivity of 9.7. Of two sites it is on the one that is lowest at a charge of −1, by 0.44 eV in PBEsol. Its other charges were started only there, and on another site its levels may differ.", "VASP then ran DD-RSH-CAM on five of the defect's structures and on the perfect cell, with the atoms held. Those are the states that were stable in r²SCAN or might become so, and the hybrid hasn't tested any other charge. The valence-band top is the perfect cell's highest level, moved by r²SCAN's step from its k-point to the true top, and the gap of 3.3 eV is DD-RSH-CAM's by our DFT code. DD-RSH-CAM's share of exact exchange falls from 100% at short range to 20% at long range, which is the inverse of the crystal's electronic permittivity, and is half way between at 0.4 Å.", "As the Fermi level rises through the gap, the defect's charge goes from +3 to 0, then −1. (+3/0) lies 2.16 eV above the valence-band top and 1.19 eV below the conduction-band bottom. It takes more than one electron at once (negative U), and there the charge +2 lies 0.81 eV higher and +1 lies 0.20 eV higher. (0/−1) lies 2.50 eV above the valence-band top and 0.85 eV below the conduction-band bottom.", "Counting from the valence-band top, the study from r²SCAN's energies, in HSE06's gap of 2.8 eV, has (+3/+1) at 1.59 eV; (+1/0) at 1.61 eV; (0/−1) at 2.18 eV. That puts (+3/+1) 1.16 eV, (+1/0) 1.15 eV and (0/−1) 0.58 eV below HSE06's conduction-band bottom.", "At a charge of −1, it has 6 Mg at 2.39 Å, where N had 6 Mg at 2.14 Å. At a charge of 0, with one unpaired electron and 39% of the atoms' spin on one Si, it has 6 Mg at 2.43 to 2.46 Å, where N had 6 Mg at 2.14 Å. At a charge of +3, it has 3 N at 1.83 to 2.06 Å, where N had 6 Mg at 2.14 Å, and lies 2.1 Å off the site, and one Mg atom has moved 2.3 Å away from the defect's site.", "Not every starting structure settled in the search for a distortion that traps an electron at a charge of +3, so a lower state at a charge of +2 may have been missed.", "No charge more positive than +3 was calculated, though it may reach one, so a level may be missing. At a charge of +3 it has moved so far that it is really an interstitial beside a vacancy. Only the nearest neighbours are listed, so longer bonds may be left out."]}, "run_times": {"this_property": ["Our DFT code, r²SCAN DFPT permittivity and Born charges with their ground state (40 atoms, 32 k-points, 32-point k-mesh for the density and further k-points of its own for the field's response): 37 s on 16 vCPUs (AMD EPYC).", "Our DFT code, RPA@r²SCAN dielectric matrix at one q-point with its ground state (40 atoms, 1 k-point, 2,043 empty bands, 150 eV screening cutoff): 60 s on 16 vCPUs (AMD EPYC).", "Our DFT code, DD-RSH-CAM single point (40 atoms, 3×3×3 k-mesh): 71 s on 16 vCPUs (AMD EPYC).", "Our DFT code, DD-RSH-CAM's screened stand-in single point with band energies (40 atoms, 3×3×3 k-mesh, bands at 1 k-point): 87 s on 16 vCPUs (AMD EPYC).", "Our DFT code, r²SCAN single point (40 atoms, 3×3×3 k-mesh): 6 s on 4 vCPUs (Intel Xeon).", "Our DFT code, HSE06 single point with band energies (40 atoms, 3×3×3 k-mesh, bands at 1 k-point): 51 s on 16 vCPUs (AMD EPYC).", "Our DFT code, r²SCAN single point with band energies (40 atoms, 32 k-points, bands at 4 k-points): 11 s on 4 vCPUs (Intel Xeon).", "Our DFT code, r²SCAN DFPT Γ-point phonons, permittivity and Born charges with their ground state (40 atoms, 32 k-points, 32-point k-mesh for the density and further k-points of its own for the field's response): 98 s on 16 vCPUs (AMD EPYC).", "pydefect, finite-size charge corrections, 23 runs: 2 to 4 s each on 4 vCPUs, summing to 58 s.", "Its runs, timed or not, include those on the perfect crystal, and the semilocal search for the defect's structures."]}}